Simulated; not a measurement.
{"formula": "Sr2PbNiO5", "space_group": "Cmc2_1", "property": "Bader charges", "method": {"name": "r²SCAN+U (U = 2.4 eV on Ni), with Bader's analysis of the density", "program": "our DFT code", "known_error": "In our tests on over 100 crystals, our DFT code's and VASP's mean charges of an element differed by 0.01 e in the median, and by about 0.3 e at most, in perchlorates, where our DFT code's match a calculation with all the electrons."}, "notes": ["Sites are numbered by element in the order of the structure's list, and are given only where an element's atoms differ by 0.05 e or more.", "A Bader charge is not an oxidation state: in a salt it's usually smaller, and in an alloy it also counts how the atoms share the space.", "Our own script averages the atoms' charges, and gives any maximum of the density on a bond between two like atoms of a non-metal or metalloid to those atoms.", "The values leave out spin–orbit coupling.", "The remaining notes are on the crystal's structure and ground state.", "In our tests on oxides of divalent Mn or Ni, the gap in r²SCAN with a U was mostly too narrow, by up to 1.8 eV.", "r²SCAN+U can choose the wrong magnetic order, or give one to a crystal that really has none."], "values": {"mean_charges_e": {"Sr": 1.59, "Pb": 1.98, "Ni": 1.23, "O": -1.28}, "charges_of_unlike_sites_e": {"O1": -1.22, "O2": -1.26, "O3": -1.22, "O4": -1.3, "O5": -1.39}, "mean_basin_volumes_Å3": {"Sr": 16.3, "Pb": 14.3, "Ni": 10.6, "O": 14.3}}, "structure": {"cell": {"a": 3.39, "b": 13.767, "c": 11.051}, "sites": [["Sr", "4a", 0, 0.0894, 0], ["Sr", "4a", 0, 0.138, 0.3651], ["Pb", "4a", 0, 0.2134, 0.649], ["Ni", "4a", 0, 0.465, 0.2307], ["O", "4a", 0, 0.058, 0.6324], ["O", "4a", 0, 0.2737, 0.0137], ["O", "4a", 0, 0.3164, 0.277], ["O", "4a", 0, 0.3674, 0.679], ["O", "4a", 0, 0.4917, 0.8938]], "relaxed_in": "r²SCAN+U (U = 2.4 eV on Ni)", "starting_structure": "a calculated one from the Alexandria database"}, "ground_state": {"method": "r²SCAN+U", "program": "our DFT code", "energy_above_hull_meV_per_atom": 98, "magnetic_order": "antiferromagnetic"}, "run_times": {"this_property": ["Our DFT code, r²SCAN+U single point with Bader charges (36 atoms, 96 k-points, spin-polarised): 2.7 min on 16 vCPUs (Intel Xeon)."]}}